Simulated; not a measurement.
{"formula": "Cu2SiSe3", "space_group": "Cc", "property": "point defect", "of": {"defect": "Se on Si's site"}, "method": {"name": "HSE06 supercell at one k-point, with the atoms held where r²SCAN left them after a search in PBEsol, and corrected for its size", "program": "VASP 6.6.1, with our DFT code for the band gap and the permittivities, and pydefect 0.10.1 for the correction", "known_error": "This sort of defect wasn't checked systematically, but donors' levels deeper than 0.1 eV were 0.3 eV from measured ones on average, and anion vacancies' 0.5 eV."}, "notes": ["Charges from +2 to −2 were calculated, in a supercell of 48 atoms whose images lie 10.2 Å apart. There, at one mean-value k-point, away from Γ, VASP relaxed 17 defect structures with PBEsol, and then, with r²SCAN, the best at each charge that the defect held. A relaxation stops, often at its first step in the second functional, once it is predicted to gain under 4 meV more in the first or 8 meV in the second, and that gain is counted. One that runs out of steps may have up to 50 meV left. The size correction (after Kumagai and Oba) uses a static permittivity of 11.2 to 13.8 by axis.", "Only the nearest neighbours are listed, so longer bonds may be left out.", "The remaining notes are on the crystal's structure and ground state.", "r²SCAN puts Cu's and Ag's filled d levels too high, so such a compound's gap is typically 0.6 to 1.1 eV too narrow, and can close."], "caution": "Some of these results are doubtful; see the notes after them.", "values": {"host_band_gap_eV": 1.4, "stable_charges": [0, -1, -2], "further_charges_may_be_stable": true, "transition_levels": [{"charges": "0/-1", "above_valence_band_eV": 0.54, "below_conduction_band_eV": 0.86}, {"charges": "-1/-2", "above_valence_band_eV": 1.2, "below_conduction_band_eV": 0.19}]}, "structure": {"cell": {"a": 6.676, "b": 11.727, "c": 6.681, "beta": 108.48}, "sites": [["Cu", "4a", 0, 0.0867, 0], ["Cu", "4a", 0.0088, 0.2548, 0.5013], ["Si", "4a", 0.0262, 0.4151, 0.0227], ["Se", "4a", 0.3828, 0.4152, 0.1217], ["Se", "4a", 0.3876, 0.0786, 0.143], ["Se", "4a", 0.3875, 0.2418, 0.6251]], "relaxed_in": "r²SCAN", "starting_structure": "a calculated one from the Materials Project"}, "ground_state": {"method": "r²SCAN", "program": "our DFT code", "energy_above_hull_meV_per_atom": 19, "magnetic_order": "none"}, "notes_on_the_results": {"notes": ["VASP then ran HSE06 on three of the defect's structures and on the perfect cell, with the atoms held. Those are the states that were stable in r²SCAN or might become so, and the hybrid hasn't tested any other charge. The valence-band top is the perfect cell's highest level, moved by r²SCAN's step from its k-point to the true top, and the gap of 1.4 eV is HSE06's by our DFT code.", "As the Fermi level rises through the gap, the defect's charge goes from 0 to −1, then −2. (0/−1) lies 0.54 eV above the valence-band top and 0.86 eV below the conduction-band bottom. (−1/−2) lies 1.20 eV above the valence-band top and 0.19 eV below the conduction-band bottom. No positive state was found to be stable in the gap.", "Counting from the valence-band top, the study from r²SCAN's energies, in the same gap, has (0/−1) at 0.78 eV; (−1/−2) at 1.37 eV.", "At a charge of 0, it has 3 Se at 2.37 to 2.84 Å, where Si had 4 Se at 2.26 to 2.41 Å, and lies 0.3 Å off the site. At a charge of −1, with one unpaired electron and 32% of the atoms' spin on one Se, it has 3 Se at 2.39 to 2.87 Å, where Si had 4 Se at 2.26 to 2.41 Å, and lies 0.8 Å off the site. At a charge of −2, it has 3 Se at 2.45 to 2.74 Å, where Si had 4 Se at 2.26 to 2.41 Å, and lies 0.8 Å off the site.", "That near the conduction-band bottom, and at so high a charge, (−1/−2) may not lie in the gap at all, given the error of the correction for the cell's size.", "The study in r²SCAN has this doubt. By a count of its electrons it could be a donor, but no run at a positive charge gave a state that is counted. r²SCAN's valence band lies above HSE06's, and may cover a donor level. So any level near that band may be wrong, and a positive charge may be stable."]}, "run_times": {"this_property": ["Our DFT code, r²SCAN single point (12 atoms, 36 k-points): 16 s on 4 vCPUs (AMD EPYC).", "Our DFT code, HSE06 single point with band energies (12 atoms, 4×4×4 k-mesh, bands at 1 k-point): 2.0 min on 16 vCPUs (AMD EPYC).", "Our DFT code, r²SCAN single point with band energies (12 atoms, 80 k-points, bands at 4 k-points): 26 s on 4 vCPUs (AMD EPYC).", "Our DFT code, r²SCAN DFPT Γ-point phonons, permittivity and Born charges with their ground state (12 atoms, 180 k-points, 180-point k-mesh for the density and further k-points of its own for the field's response): 3.1 min on 16 vCPUs (AMD EPYC).", "pydefect, finite-size charge corrections, 16 runs: 2 to 3 s each on 4 vCPUs (AMD EPYC), summing to 38 s.", "Its runs, timed or not, include those on the perfect crystal, and the semilocal search for the defect's structures."]}}